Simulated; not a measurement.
{"formula": "Na5P3O10", "space_group": "C2/c", "property": "band gap", "method": {"name": "HSE06, without phonons or spin–orbit coupling, but for the values that name the coupling", "program": "dft"}, "notes": ["HSE06's band edges were sought on its k-mesh, at points where the ground state's bands lie at or near their edges, and where its own levels pointed to a narrower gap. So a place that symmetry doesn't fix is usually taken from those bands, and is only rough.", "Coordinates of k are in the reciprocal axes of the conventional cell."], "structure": {"cell": {"a": 15.918, "b": 5.201, "c": 11.186, "beta": 92.75}, "sites": [["Na", "4c", 0.25, 0.25, 0], ["Na", "8f", 0.038, 0.2395, 0.9603], ["Na", "8f", 0.1586, 0.2334, 0.7084], ["P", "4e", 0, 0.1977, 0.25], ["P", "8f", 0.1468, 0.3034, 0.4015], ["O", "8f", 0.0393, 0.0483, 0.1525], ["O", "8f", 0.0664, 0.399, 0.3071], ["O", "8f", 0.1186, 0.4094, 0.5197], ["O", "8f", 0.1501, 0.0135, 0.3931], ["O", "8f", 0.22, 0.447, 0.3525]], "relaxed_in": "r²SCAN", "starting_structure": "a measured one from the Crystallography Open Database"}, "values": {"band_gap_eV": 6.58, "gap_type": "indirect", "valence_top_at": "near k = (0.17, 0.47, −0.11)", "conduction_bottom_at": "Γ", "least_direct_gap_eV": 6.72, "least_direct_gap_at": "Γ", "band_gap_with_spin_orbit_eV": 6.58}, "ground_state": {"method": "r²SCAN", "program": "dft", "energy_above_hull_meV_per_atom": 0, "band_gap_eV": 5.46, "magnetic_order": "none"}, "notes_on_the_results": {"notes": ["Spin–orbit coupling doesn't change the gap in r²SCAN on this structure, and so is taken not to change HSE06's.", "The remaining notes are on the crystal's structure and ground state.", "Another structure of this formula, a measured one (COD 2310801) in space group C2/c too but with its atoms arranged differently, lies 7 meV per atom above the crystal."], "on_the_method": {"known_error": "In our tests on 19 crystals other than halides to which it gave over 6 eV, HSE06 missed the measured gap, mostly an edge of absorption, by 0.65 eV on average, and was usually too narrow."}}, "run_times": {"this_property": ["HSE06 single point with band energies (36 atoms, 12 k-points, bands at 4 k-points): 37 s on 16 vCPUs (AMD EPYC).", "r²SCAN+SOC single point with band energies (36 atoms, 24 k-points, with a search for the band edges over many further k-points): 39 s on 16 vCPUs (AMD EPYC).", "Together these used 20 vCPU-minutes.", "Of these, the runs added for a study of the band edges with spin–orbit coupling (methods run: r²SCAN+SOC) used 10 vCPU-minutes.", "A calculation may also rest on runs that weren't added for it."]}}